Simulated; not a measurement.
{"formula": "TiSnGeO6", "space_group": "P-31c", "property": "Seebeck coefficient against doping and temperature", "of": {"carriers": "holes"}, "method": {"name": "Boltzmann equation at a constant relaxation time, on HSE06's bands with spin–orbit coupling, as our own script fitted them to its levels and r²SCAN's", "program": "The DFT code and BoltzTraP2 26.3.1", "known_error": "In our only tests with gaps over 1 eV in r²SCAN, on three oxides and TiCoSb, whose gaps reach 2.2 eV, it fell short of all 14 measured coefficients, typically by a third. Our checks add no k-points between the lines that a note describes, so a value can occasionally be off by several times what they show, above all where many bands cross near an edge, as in a supercell."}, "notes": ["Each mass is that of one parabolic band with as many holes and the same conductivity or Seebeck coefficient.", "The values without an axis are for grains of all orientations side by side.", "While one sign of carrier conducts, the coefficient depends on how the relaxation time changes with energy, and not on its length. The second set of values has scattering in proportion to the density of states, which in doped crystals missed measurements by more, nearly always falling short, and sometimes had the wrong sign.", "Doping only moves the Fermi level in the static crystal's bands, which is crude at 10²¹ per cm³. Phonon drag and polarons are left out, and whether the crystal can be so doped or so heated isn't calculated.", "The remaining notes are on the crystal's structure and ground state.", "The gap in r²SCAN is typically 20 to 30% too narrow, by our tests."], "caution": "Some of these results are doubtful; see the notes after them.", "values": {"net_doping_per_cm3": [1e+18, 1e+19, 1e+20, 1e+21], "seebeck_coefficient_microvolt_per_K": {"300 K": [685, 487, 289, null], "600 K": [776, 578, 380, 194], "900 K": [841, 643, 445, 254]}, "seebeck_coefficient_with_scattering_by_density_of_states_microvolt_per_K": {"300 K": [663, 464, 265, null], "600 K": [723, 524, 326, 129], "900 K": [777, 579, 381, 187]}, "seebeck_coefficient_by_axis_microvolt_per_K": {"a": {"300 K": [718, 519, 322, 136], "600 K": [812, 614, 416, 226], "900 K": [866, 668, 470, 275]}, "c": {"300 K": [null, null, null, null], "600 K": [767, 568, 371, 184], "900 K": [833, 635, 437, 246]}}, "conductivity_over_relaxation_time_1e18_per_ohm_m_s": {"300 K": [null, null, null, 12], "600 K": [0.0097, 0.097, 0.95, 8.3], "900 K": [0.0069, 0.069, 0.69, 6.4]}, "conductivity_over_relaxation_time_by_axis_1e18_per_ohm_m_s": {"a": {"300 K": [0.0035, 0.035, 0.35, 3.7], "600 K": [0.0031, 0.031, 0.31, 2.9], "900 K": [0.0026, 0.025, 0.25, 2.5]}, "c": {"300 K": [null, null, null, 30], "600 K": [0.023, 0.23, 2.2, 19], "900 K": [0.016, 0.16, 1.6, 14]}}, "fermi_level_below_the_valence_band_top_eV": {"300 K": [-0.16, -0.1, -0.03, 0.05], "600 K": [-0.36, -0.25, -0.13, 0.01], "900 K": [-0.6, -0.42, -0.25, -0.06]}, "conductivity_mass_in_electron_masses": {"300 K": [null, null, null, 2.3], "600 K": [2.9, 2.9, 3.0, 3.4], "900 K": [4.1, 4.1, 4.1, 4.4]}, "seebeck_mass_in_electron_masses": {"300 K": [4.4, 4.4, 4.3, null], "600 K": [4.5, 4.5, 4.5, 4.6], "900 K": [4.9, 4.9, 4.9, 5.0]}, "highest_power_factor_over_relaxation_time_1e10_W_per_m_K2_s": {"300 K": null, "600 K": 31, "900 K": 41}, "doping_at_that_power_factor_per_cm3": {"300 K": null, "600 K": 1e+21, "900 K": 1e+21}, "seebeck_coefficient_at_that_power_factor_microvolt_per_K": {"300 K": null, "600 K": 194, "900 K": 254}, "gap_of_these_bands_eV": 4.09}, "structure": {"cell": {"a": 4.95, "c": 8.871}, "sites": [["Ti", "2c", "1/3", "2/3", 0.25], ["Sn", "2b", 0, 0, 0], ["Ge", "2d", "2/3", "1/3", 0.25], ["O", "12i", 0.0093, 0.3528, 0.6331]], "relaxed_in": "r²SCAN", "starting_structure": "a calculated one from the Alexandria database"}, "ground_state": {"method": "r²SCAN", "program": "dft", "energy_above_hull_meV_per_atom": 63, "magnetic_order": "none"}, "notes_on_the_results": {"notes": ["The bands are r²SCAN's, corrected by a fit to HSE06's own levels at 50 k-points. Near the edges the fit misses a point that is left out of it by about 4 meV, on average.", "The bands have a gap of 4.09 eV, against a gap of 2.93 eV in r²SCAN with spin–orbit coupling.", "Within 0.3 eV of their top, the valence bands have maxima at Γ (one valley), at a point near k = (0.17, −0.08, 0.17) (6 valleys, 0.14 eV lower), at Γ (one valley, 0.16 eV lower) and at a point near k = (0.61, −0.21, 0.33) (2 valleys, 0.27 eV lower). Here k is in the reciprocal axes of the conventional cell. Valleys with a barrier of under 15 meV between them count as one. Where two bands cross, the interpolation can make the crossing look like a valley.", "The sums count the calculated bands' states within 1.2 eV of the band edges, with BoltzTraP2's limit on the Fermi function's argument (fd._FD_XMAX) set to 60. For the second set, our script finds the mean squared velocity at each energy in bins of 0.005 meV, on up to eight randomly shifted k-meshes.", "BoltzTraP2 interpolated the bands from 448 k-points that symmetry leaves distinct, and misses further points near the edges by about 1 meV. The crystal's lattice planes lie up to 8.9 Å apart, so each k-point near a band edge was put on a line of 20 across the zone, at right angles to those planes. As a check, the sums were repeated with lines of half as many, and with a Fourier series that is smoother from one line to the next, each time with other random shifts. That changes the given tables of Seebeck coefficients and conductivities by 5% or less, with a coefficient's size taken as at least 86 μV/K and at most 500. Any that it changes by over 5%, or doesn't give, is null, as is an axis's coefficient wherever its conductivity is. So is any mass or power factor that rests on one, or itself changes by over 10%, or whose best doping isn't settled.", "The highest power factor is sought among the dopings of 10¹⁷ to 10²¹ per cm³ that give the coefficient the carriers' own sign, and leave the Fermi level within 0.5 eV of the gap. At 600 and 900 K it is still rising at one of those limits."]}, "run_times": {"this_property": ["r²SCAN+SOC single point with band energies, 5 runs (18 atoms, 75 k-points): from 7 s (bands at 8 k-points) to 49 s (bands at 63 k-points) on 16 vCPUs (Intel Xeon), summing to 1.9 min.", "Gaussian-process model of a hybrid's correction to the bands, 4 runs: 2 to 3 s each on 4 vCPUs (Intel Xeon), summing to 9 s.", "HSE06+SOC single point with band energies, 4 runs (18 atoms, 32 k-points, light settings): from 2.2 min (bands at 9 k-points) to 5.2 min (bands at 12 k-points) on 16 vCPUs (Intel Xeon), summing to 14 min.", "r²SCAN+SOC single point with band energies, 4 runs (18 atoms, 75 k-points, bands at 82 k-points): 27 to 65 s each on 16 vCPUs (Intel Xeon), summing to 3.5 min.", "BoltzTraP2, band interpolation and Boltzmann transport, 3 runs (18 atoms, 16 bands): from 18 s (228 irreducible k-points) to 25 s (448 irreducible k-points) on 4 vCPUs (AMD EPYC), summing to 67 s.", "BoltzTraP2, band interpolation and search for valleys (18 atoms, 16 bands, 126 irreducible k-points): 2 s on 4 vCPUs (AMD EPYC).", "Together these used 5.3 vCPU-hours."]}}